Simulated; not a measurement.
{"formula": "DyAgSn", "space_group": "P6_3mc", "property": "shifts of the vibrations at Γ with pressure", "method": {"name": "harmonic modes at Γ, from force constants by perturbation theory in r²SCAN, in cells with 2% less and more volume, with the shape and atoms relaxed", "program": "Our DFT code, with our own scripts for the modes and their slopes", "known_error": "In our only test on a metal, Sb, the slope was nearly twice the measured one, while in 14 insulators without moments, half of 62 measured slopes, all under 10 cm⁻¹ per GPa, were met within 0.4."}, "notes": ["A Grüneisen parameter is −d ln ν/d ln V, and a slope is that times the frequency over the bulk modulus, both at zero pressure and 0 K.", "In our tests, two codes' Grüneisen parameters differed by up to 0.15 for lines above 170 cm⁻¹, and mostly by up to 0.4 for those from 90 to 150, and none under 90 was compared. For a line near 90 cm⁻¹ that pressure softens fast, they were −5.9 and −4.4.", "In our tests on 20 non-magnetic metals in r²SCAN, 1.5 times the k-points along each axis changed the highest line's Grüneisen parameter by 3% or less in 18, and by 10 and 14% in the other two.", "The k-points can move a metal's low modes far: in our tests a denser mesh raised one by half in one metal, and made a large imaginary one real in another.", "Our tests of these vibrations against measurement had no crystal with a partly filled 4f shell in the core.", "The values leave out spin–orbit coupling.", "The remaining notes are on the crystal's structure and ground state.", "Dy is calculated as trivalent, with its 4f electrons held in the core, so their moment and levels are left out. Its PAW file is pslibrary's, regenerated with an added f projector that was set by agreement with VASP.", "The ground state's values with spin–orbit coupling are our DFT code's without it, plus the changes that VASP finds in r²SCAN, since our DFT code can't add it with our PAW files that hold 4f electrons in the core."], "caution": "Some of these results are doubtful; see the notes after them.", "values": {"highest_mode_slope_cm-1_per_GPa": 4.1, "highest_mode_gruneisen_parameter": 1.9, "least_gruneisen_parameter_of_modes_from_50_cm-1": 1.4, "modes": [{"frequency_cm-1": 77, "symmetry": "E2", "allowed_in": "Raman", "gruneisen_parameter": 2.2, "slope_cm-1_per_GPa": 2.1, "kinetic_energy_and_motion": "Ag 51%, Dy 31%, Sn 18%"}, {"frequency_cm-1": 89, "symmetry": "B1", "allowed_in": "neither Raman nor infrared", "gruneisen_parameter": 1.5, "slope_cm-1_per_GPa": 1.7, "kinetic_energy_and_motion": "Ag 95%"}, {"frequency_cm-1": 90, "symmetry": "A1", "allowed_in": "Raman and infrared", "gruneisen_parameter": 2.0, "slope_cm-1_per_GPa": 2.3, "kinetic_energy_and_motion": "Ag 56%, Dy 43%"}, {"frequency_cm-1": 96, "symmetry": "E2", "allowed_in": "Raman", "gruneisen_parameter": 1.6, "slope_cm-1_per_GPa": 2.0, "kinetic_energy_and_motion": "Dy 61%, Sn 31%"}, {"frequency_cm-1": 119, "symmetry": "E1", "allowed_in": "Raman and infrared", "gruneisen_parameter": 1.9, "slope_cm-1_per_GPa": 2.9, "kinetic_energy_and_motion": "Dy 56%, Ag 34%"}, {"frequency_cm-1": 123, "symmetry": "A1", "allowed_in": "Raman and infrared", "gruneisen_parameter": 1.5, "slope_cm-1_per_GPa": 2.4, "kinetic_energy_and_motion": "Sn 69%, Ag 16%"}, {"frequency_cm-1": 125, "symmetry": "B1", "allowed_in": "neither Raman nor infrared", "gruneisen_parameter": 1.4, "slope_cm-1_per_GPa": 2.3, "kinetic_energy_and_motion": "Sn 72%, Dy 25%"}, {"frequency_cm-1": 134, "symmetry": "B1", "allowed_in": "neither Raman nor infrared", "gruneisen_parameter": 1.4, "slope_cm-1_per_GPa": 2.5, "kinetic_energy_and_motion": "Dy 75%, Sn 23%"}, {"frequency_cm-1": 158, "symmetry": "E1", "allowed_in": "Raman and infrared", "gruneisen_parameter": 2.0, "slope_cm-1_per_GPa": 4.1, "kinetic_energy_and_motion": "Sn 59%, Ag 39%"}, {"frequency_cm-1": 164, "symmetry": "E2", "allowed_in": "Raman", "gruneisen_parameter": 1.9, "slope_cm-1_per_GPa": 4.1, "kinetic_energy_and_motion": "Sn 51%, Ag 41%"}], "bulk_modulus_GPa": 78, "percent_change_of_axes_for_1_percent_of_volume": {"a": 0.27, "c": 0.46}}, "structure": {"cell": {"a": 4.695, "c": 7.413}, "sites": [["Dy", "2a", 0, 0, 0], ["Ag", "2b", "1/3", "2/3", 0.1829], ["Sn", "2b", "1/3", "2/3", 0.7798]], "relaxed_in": "r²SCAN", "starting_structure": "a calculated one from the Materials Project"}, "ground_state": {"method": "r²SCAN", "program": "our DFT code", "energy_above_hull_meV_per_atom": 0, "magnetic_order_without_4f_moments": "none"}, "notes_on_the_results": {"notes": ["If it's really a metal, free electrons largely hide the infrared lines.", "A separate calculation of its harmonic spectrum, by frozen waves, found no imaginary mode at its own wavevectors.", "The remaining notes are on the crystal's structure and ground state.", "Learned potentials relaxed some other structures of this formula and put them higher, and DFT didn't calculate them, so one may still be lower."]}, "run_times": {"this_property": ["Our DFT code, r²SCAN relaxation in a fixed cell, 5 runs (6 atoms, 847 k-points): from 11 s to 16 s (both of those: 3 steps) on 16 vCPUs (Intel Xeon), summing to 66 s.", "Our DFT code, r²SCAN DFPT Γ-point phonons with their ground state, 3 runs (6 atoms, 847 k-points): 3.8 to 6.6 min each on 16 vCPUs (Intel Xeon), summing to 16 min.", "Together these used 4.5 vCPU-hours."]}}